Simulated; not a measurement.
{"molecule": "Zr(NEt2)4", "what": "The cross section and rate for the ionisation of tetrakis(diethylamido)zirconium by electrons, with its polarisability, in the gas", "formula": "C16H40N4Zr", "ligands": {"NEt2": "diethylamido"}, "about": "Each species is calculated as one molecule in vacuum, in its lowest form found. Molecules are chosen to fill series, and some have never been made.", "series": ["The ions of M(NEt2)4, in the gas", "The ions of ZrX4, in the gas", "The ions of ZrCl₄₋ₙ(NEt2)ₙ, in the gas", "The ions of Zr(NEt2)ₙ, in the gas"], "method": {"structure": "The lowest form found of the neutral, a singlet, from starts that the learned potential OrbMol-v2 proposed. It was relaxed in ωB97X-D3(BJ), in PySCF.", "cross_section": "The binary-encounter-Bethe (BEB) model of Kim and Rudd (Phys. Rev. A 50, 3954), a formula with no fitted constant, on the binding and kinetic energies of Hartree–Fock orbitals from PySCF 2.15.1. Those are in def2-TZVP. The level with the largest share (74%) of the orbital that ωB97X-D3(BJ)'s ion lacks is moved to ωB97M-V's vertical ionisation energy, as is any that lies above that, and the others keep Hartree–Fock's energies, which are often too deep. The rates depend strongly on those levels, so they're rougher than the peak. It's the total over all the ions that a collision gives, but leaves out excitation followed by autoionisation. Orbitals of like energies are listed together. Atoms beyond Ne have that basis uncontracted, and SBKJC core potentials, after Huo and Kim (Chem. Phys. Lett. 319, 576). Ionisation from those cores is left out.", "dipole_and_polarisability": "ωB97M-V without its VV10 term, in PySCF, with all electrons in x2c-TZVPPall and diffuse functions. The polarisability is the electronic part alone, from the dipole in small static fields."}, "checks_against_measurements": ["On 1 measured peak cross section of a transition metal's compound, BEB on Hartree–Fock's levels is off by 0.30 Å² (2.0%), but that is too few to judge. BEB on G₀W₀'s levels is off by 9.7%.", "The rates, and the cross sections away from the peak, aren't checked.", "On 16 measured polarisabilities (of hydrides, halides, three metallocenes and OsO4), ωB97M-V is off by a mean of 0.31 Å³ (3.6%), which passes the limit of 6% that was set beforehand, as do its trends. It had no case like this one, so this counts as unchecked."], "vertical_ionisation_energy_eV": {"ωB97M-V": 7.14, "PBE0-D3(BJ)": 6.7, "r²SCAN-D4": 6.38, "B2GP-PLYP-D3(BJ)": 7.06}, "Hartree–Fock_orbitals_[binding_eV,kinetic_eV,electrons]": [[8.5, 43.0, 2, "moved to the ionisation energy"], [8.7, 43.0, 2], [9.2, 41.4, 2], [9.5, 39.8, 2], [11.5, 40.8, 6], [11.8, 40.9, 2], [12.8, 33.7, 6], [13.0, 32.5, 4], [13.4, 32.6, 6], [13.7, 29.7, 8], [14.0, 29.9, 4], [14.3, 30.4, 8], [15.0, 32.4, 4], [15.1, 30.1, 6], [15.5, 28.4, 6], [16.6, 27.9, 6], [17.0, 28.0, 6], [17.3, 26.5, 4], [17.7, 24.8, 4], [20.8, 36.9, 8], [22.9, 35.4, 6], [23.2, 34.7, 2], [25.8, 39.1, 8], [27.7, 36.1, 8], [31.7, 45.2, 8], [40.8, 40.2, 6], [68.0, 27.7, 2], [305.5, 435.9, 32], [421.9, 601.9, 8]], "BEB_cross_section_Å²": {"8 eV": 0.206, "10 eV": 1.06, "12 eV": 2.47, "15 eV": 6.73, "20 eV": 18.5, "30 eV": 36.5, "50 eV": 51.9, "70 eV": 55.5, "100 eV": 54.4, "200 eV": 43.3, "500 eV": 25.5, "1000 eV": 15.4}, "its_peak": {"eV": 76, "Å²": 55.7}, "BEB_rate_coefficient_for_Maxwellian_electrons_m³_per_s": {"kT = 2 eV": {"value": 1.6e-15, "with_the_methods'_highest_and_lowest_ionisation_energies": [1.6e-15, 2.1e-15]}, "kT = 3 eV": {"value": 1.1e-14, "with_the_methods'_highest_and_lowest_ionisation_energies": [1.1e-14, 1.3e-14]}, "kT = 5 eV": {"value": 6.9e-14, "with_the_methods'_highest_and_lowest_ionisation_energies": [6.9e-14, 7.3e-14]}, "kT = 10 eV": {"value": 3.7e-13, "with_the_methods'_highest_and_lowest_ionisation_energies": [3.7e-13, 3.8e-13]}}, "in_ωB97M-V": {"dipole_moment_D": 0.61, "mean_polarisability_Å³": 41.3}, "atoms_in_ωB97X-D3(BJ)_Å": "Zr 0.000 0.000 0.000; C 3.229 0.622 2.595; C 2.594 1.357 1.412; N 1.940 0.478 0.462; C 2.823 -0.279 -0.419; C 3.513 0.548 -1.505; H 2.467 0.046 3.146; H 4.006 -0.085 2.263; H 3.701 1.331 3.295; H 1.846 2.070 1.796; H 3.363 1.978 0.913; H 3.578 -0.842 0.164; H 2.223 -1.064 -0.923; H 2.763 1.010 -2.166; H 4.131 1.350 -1.073; H 4.171 -0.085 -2.122; C -2.267 -2.609 1.735; C -1.619 -2.478 0.356; N -0.244 -1.993 0.388; C 0.752 -2.986 0.760; C 1.110 -3.949 -0.375; H -3.294 -3.002 1.656; H -2.308 -1.624 2.225; H -1.695 -3.290 2.384; H -1.677 -3.443 -0.183; H -2.225 -1.778 -0.249; H 0.414 -3.567 1.640; H 1.664 -2.459 1.088; H 1.518 -3.398 -1.236; H 0.226 -4.506 -0.725; H 1.861 -4.687 -0.048; C -0.744 2.437 3.006; C -0.958 1.032 2.437; N -1.443 0.995 1.067; C -2.781 1.516 0.888; C -3.347 1.192 -0.489; H -0.106 3.034 2.336; H -1.701 2.968 3.118; H -0.267 2.394 3.999; H -1.634 0.465 3.111; H 0.011 0.485 2.487; H -2.806 2.615 1.036; H -3.452 1.092 1.666; H -3.403 0.104 -0.647; H -4.362 1.605 -0.598; H -2.717 1.609 -1.289; C 0.138 2.643 -1.729; C -0.157 1.505 -2.703; N -0.319 0.229 -2.026; C -0.683 -0.859 -2.921; C 0.464 -1.350 -3.808; H -0.672 2.761 -0.991; H 0.244 3.599 -2.265; H 1.075 2.464 -1.177; H -1.080 1.746 -3.272; H 0.657 1.465 -3.455; H -1.535 -0.551 -3.562; H -1.042 -1.708 -2.316; H 0.139 -2.186 -4.449; H 1.305 -1.700 -3.188; H 0.842 -0.552 -4.467", "run_times": ["ωB97X-D3(BJ) relaxations of a neutral species, with its vibrations, and its single points in four functionals and with spin–orbit coupling, and its ions at that structure, its Hartree–Fock orbitals and its dipole in small fields, in PySCF (61 atoms): 9,068 s on 60 vCPUs (AMD EPYC).", "ωB97X-D3(BJ) single points of a neutral and its cation, with the neutral's Hartree–Fock orbitals, in PySCF (61 atoms): 128 s on 60 vCPUs (AMD EPYC)."]}